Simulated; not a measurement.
{"material": "amorphous La₀.₈Al₀.₂O₁.₂₉N₀.₁₄ on 4H-SiC", "family": "amorphous insulators on GaN and silicon carbide", "design": {"channel": "4H-SiC", "host": "La", "guest": "Al", "share": 0.2, "nitrogen": 0.1}, "what": "one cell of amorphous La₀.₈Al₀.₂O₁.₂₉N₀.₁₄", "formula": "Al8La32N6O51", "method": "Quenched from the melt with the learned potential PET-MAD, which also gave the vibrations, and relaxed with its cell in r²SCAN (our DFT code). The gap with vibrations is from one snapshot, so its difference from the gap at rest is noisy. A gap is at Γ. It passes over one filled level for every 20 anions, and up to as many empty ones that are spread over fewer than ten atoms. The optical permittivity is from r²SCAN in VASP.", "check_against_measurements": {"summary": "Barriers for holes were compared with 18 photoemission values from three groups, mostly of simple oxides on GaN. A change of insulator within one group's values was 0.63 eV off, against 1.03 eV for predicting no change, but among the metal oxides alone it was hardly better than predicting no change. Barriers for electrons failed the same check (1.6 eV off, no better than no change), and oxynitrides, the interface's own dipole and the other properties are unchecked.", "properties": {"barrier for holes": {"bar": "missed, with an error in a change of 0.63 eV, where 0.5 was allowed and predicting no change gives 1.03", "least_change_taken_as_resolved": "0.65 eV"}}, "failed": {"barrier for electrons": "an error in a change of 1.63 eV, against a bar of 0.50 and 1.60 for predicting no change"}}, "known_limit": "Against 12 measured cases on GaN and SiC, ten of this method's conduction edges were within about 0.8 eV, as often high as low. MgO's was about 3 eV too low, and that of an oxide of Al and Ti 1.5 eV too high. So a change in the barrier for electrons between insulators was no better than predicting none.", "caveats": ["By our own rule, a cell is partly crystallised if its cations' strongest Bragg peak is over half a perfect crystal's. Glassy ones have 0.15 to 0.4 of it, and some lie between.", "The hybrid's gaps of these glasses can miss those of real films by about 2 eV either way. Silica's is 9.9 eV against a measured 8.9 (Afanas'ev and Stesmans, 2000), and MgO's barriers on GaN are 2.3 eV for holes and 0.1 for electrons, against a measured 1.2 and 2.8 (Supardan and colleagues, 2019)."], "quench_ps": 14.4, "partly_crystallised": false, "density_g_cm3": 5.683, "optical_permittivity_zz": 4.263, "gap_ev": {"r2scan": 3.124, "hse06": 3.885, "dielectric_dependent_pbe0": 4.496, "dielectric_dependent_pbe0_with_vibrations": 4.598}, "cations": {"Al": {"anions_around": 4.0, "median_bond_angstrom": 1.776}, "La": {"anions_around": 6.312, "median_bond_angstrom": 2.48}}, "largest_force_left_ev_angstrom": 0.168, "structure_from_learned_potential": {"lattice_angstrom": [[11.707, 0.0, 0.0], [0.0, 11.707, 0.0], [0.0, 0.0, 11.707]], "sites_fractional": [["La", 0.7325, 0.1629, 0.6912], ["O", 0.5336, 0.8729, 0.514], ["La", 0.1175, 0.0569, 0.9095], ["O", 0.1274, 0.0184, 0.7015], ["O", 0.7086, 0.9271, 0.3588], ["O", 0.0241, 0.9459, 0.2086], ["La", 0.8322, 0.8533, 0.2145], ["Al", 0.0471, 0.7688, 0.0073], ["La", 0.7417, 0.858, 0.5675], ["La", 0.2177, 0.528, 0.8552], ["La", 0.2023, 0.2836, 0.3539], ["La", 0.3301, 0.5776, 0.4209], ["La", 0.5328, 0.8505, 0.3167], ["O", 0.3532, 0.493, 0.0191], ["O", 0.0432, 0.1699, 0.0795], ["O", 0.0962, 0.3897, 0.9677], ["La", 0.9206, 0.6502, 0.7872], ["O", 0.8441, 0.1161, 0.2104], ["Al", 0.6431, 0.7091, 0.8563], ["O", 0.0019, 0.3784, 0.441], ["O", 0.5913, 0.5933, 0.9527], ["N", 0.304, 0.0054, 0.9587], ["O", 0.6904, 0.9718, 0.7253], ["O", 0.5946, 0.3156, 0.7427], ["La", 0.0308, 0.0497, 0.5055], ["N", 0.037, 0.877, 0.8982], ["La", 0.1692, 0.8252, 0.6801], ["La", 0.1804, 0.8526, 0.2881], ["O", 0.1162, 0.2401, 0.7628], ["La", 0.4537, 0.757, 0.6591], ["O", 0.5443, 0.8298, 0.8893], ["N", 0.8186, 0.1458, 0.8741], ["O", 0.0857, 0.5571, 0.6909], ["O", 0.7269, 0.9402, 0.0559], ["O", 0.3543, 0.9544, 0.3093], ["La", 0.3253, 0.8135, 0.9768], ["O", 0.4828, 0.2978, 0.0693], ["O", 0.0465, 0.1536, 0.326], ["N", 0.6439, 0.679, 0.7], ["La", 0.4994, 0.6075, 0.1421], ["La", 0.4042, 0.102, 0.143], ["O", 0.3498, 0.171, 0.7205], ["La", 0.6875, 0.4904, 0.6624], ["O", 0.3849, 0.4465, 0.7697], ["Al", 0.3603, 0.3754, 0.1135], ["O", 0.4941, 0.6606, 0.335], ["O", 0.0589, 0.6287, 0.9441], ["Al", 0.9939, 0.0906, 0.2013], ["O", 0.6262, 0.4751, 0.2054], ["O", 0.2928, 0.7115, 0.553], ["La", 0.5351, 0.3289, 0.3227], ["O", 0.3721, 0.4414, 0.249], ["O", 0.3776, 0.1995, 0.3306], ["O", 0.1513, 0.6525, 0.3311], ["O", 0.1758, 0.7623, 0.0989], ["O", 0.2646, 0.415, 0.5089], ["O", 0.8695, 0.3184, 0.6368], ["La", 0.8297, 0.93, 0.8739], ["O", 0.3561, 0.9284, 0.6787], ["O", 0.0876, 0.3783, 0.2024], ["O", 0.5428, 0.0495, 0.9977], ["N", 0.7859, 0.7335, 0.9129], ["La", 0.8963, 0.3342, 0.2378], ["O", 0.2892, 0.7163, 0.811], ["La", 0.4505, 0.0361, 0.8161], ["La", 0.0779, 0.5748, 0.1621], ["La", 0.7145, 0.5812, 0.3519], ["O", 0.5383, 0.454, 0.4959], ["Al", 0.5853, 0.9031, 0.019], ["La", 0.0967, 0.376, 0.6154], ["O", 0.8104, 0.4856, 0.8306], ["Al", 0.8643, 0.3807, 0.4998], ["O", 0.8176, 0.3447, 0.0527], ["La", 0.7112, 0.1588, 0.056], ["O", 0.5921, 0.1479, 0.2317], ["Al", 0.2059, 0.1474, 0.6801], ["La", 0.7864, 0.5811, 0.0498], ["O", 0.0996, 0.8686, 0.47], ["La", 0.521, 0.4101, 0.9037], ["N", 0.2028, 0.1693, 0.5264], ["O", 0.9473, 0.7241, 0.1148], ["O", 0.832, 0.0521, 0.5404], ["O", 0.8863, 0.5297, 0.2343], ["O", 0.6884, 0.7054, 0.1916], ["O", 0.9337, 0.7811, 0.6352], ["La", 0.9941, 0.6694, 0.4803], ["O", 0.2628, 0.2612, 0.1131], ["O", 0.4858, 0.8377, 0.1132], ["O", 0.8396, 0.7387, 0.3977], ["La", 0.4271, 0.3295, 0.614], ["La", 0.7166, 0.1167, 0.3861], ["Al", 0.1229, 0.2983, 0.0797], ["O", 0.5508, 0.1705, 0.5105], ["La", 0.9179, 0.3224, 0.8766], ["O", 0.831, 0.5277, 0.5239], ["O", 0.7647, 0.33, 0.3974], ["La", 0.3899, 0.0541, 0.4887]]}, "structure_after_r2scan": {"lattice_angstrom": [[11.166, 0.277, 0.378], [0.277, 12.211, 0.055], [0.378, 0.055, 11.936]], "sites_fractional": [["La", 0.7726, 0.1579, 0.6975], ["O", 0.5867, 0.7549, 0.4857], ["La", 0.1033, 0.0606, 0.8889], ["O", 0.1388, 0.0055, 0.6826], ["O", 0.6538, 0.9774, 0.3858], ["O", 0.0469, 0.9654, 0.27], ["La", 0.838, 0.8805, 0.2303], ["Al", 0.0499, 0.76, 0.0012], ["La", 0.7374, 0.872, 0.5542], ["La", 0.2129, 0.5111, 0.8677], ["La", 0.187, 0.2897, 0.3442], ["La", 0.3123, 0.5588, 0.4342], ["La", 0.5231, 0.8466, 0.3143], ["O", 0.2867, 0.5123, 0.0525], ["O", 0.0893, 0.1443, 0.0989], ["O", 0.1007, 0.344, 0.9506], ["La", 0.9026, 0.6234, 0.7782], ["O", 0.8519, 0.0757, 0.1919], ["Al", 0.6303, 0.7102, 0.8719], ["O", 0.0369, 0.4154, 0.4376], ["O", 0.5756, 0.6215, 0.9853], ["N", 0.2982, 0.0026, 0.9423], ["O", 0.6813, 0.9857, 0.7209], ["O", 0.6212, 0.2986, 0.739], ["La", 0.0504, 0.024, 0.4758], ["N", 0.0543, 0.8655, 0.8893], ["La", 0.1595, 0.8161, 0.6946], ["La", 0.205, 0.8266, 0.2809], ["O", 0.1425, 0.2198, 0.7407], ["La", 0.4501, 0.6864, 0.6499], ["O", 0.555, 0.8435, 0.8997], ["N", 0.862, 0.1247, 0.8686], ["O", 0.0474, 0.476, 0.7592], ["O", 0.7298, 0.933, 0.0525], ["O", 0.3467, 0.9665, 0.3073], ["La", 0.326, 0.8119, 0.9453], ["O", 0.5012, 0.3951, 0.0851], ["O", 0.9891, 0.1851, 0.3298], ["N", 0.6149, 0.6421, 0.7386], ["La", 0.4576, 0.6062, 0.1527], ["La", 0.3579, 0.0743, 0.1148], ["O", 0.3745, 0.1298, 0.6589], ["La", 0.6862, 0.4742, 0.6514], ["O", 0.4055, 0.4353, 0.7923], ["Al", 0.3472, 0.3936, 0.1177], ["O", 0.3861, 0.7069, 0.3126], ["O", 0.0335, 0.6184, 0.9631], ["Al", 0.0027, 0.094, 0.2158], ["O", 0.5957, 0.5242, 0.2578], ["O", 0.1944, 0.6327, 0.5787], ["La", 0.5304, 0.3475, 0.3163], ["O", 0.3305, 0.442, 0.2605], ["O", 0.3858, 0.2039, 0.2973], ["O", 0.1403, 0.6458, 0.3272], ["O", 0.1833, 0.7526, 0.0854], ["O", 0.2942, 0.3795, 0.506], ["O", 0.8839, 0.3267, 0.6144], ["La", 0.8357, 0.9079, 0.858], ["O", 0.3824, 0.8661, 0.7109], ["O", 0.0782, 0.3687, 0.183], ["O", 0.5401, 0.0611, 0.0042], ["N", 0.7862, 0.7291, 0.9029], ["La", 0.865, 0.3538, 0.2194], ["O", 0.2781, 0.6849, 0.8097], ["La", 0.4665, 0.0089, 0.7908], ["La", 0.0902, 0.5672, 0.1646], ["La", 0.7129, 0.6124, 0.378], ["O", 0.5125, 0.5051, 0.5407], ["Al", 0.5794, 0.917, 0.0246], ["La", 0.1086, 0.3631, 0.6166], ["O", 0.7774, 0.4709, 0.8328], ["Al", 0.8882, 0.4084, 0.4894], ["O", 0.8148, 0.3251, 0.0372], ["La", 0.7306, 0.1447, 0.0511], ["O", 0.6782, 0.2404, 0.2311], ["Al", 0.2157, 0.1249, 0.6464], ["La", 0.7845, 0.6347, 0.0735], ["O", 0.1277, 0.8453, 0.4745], ["La", 0.5696, 0.4344, 0.9041], ["N", 0.1975, 0.1544, 0.4967], ["O", 0.9406, 0.7586, 0.1168], ["O", 0.8444, 0.0466, 0.5333], ["O", 0.8803, 0.5415, 0.223], ["O", 0.6848, 0.7401, 0.2216], ["O", 0.9232, 0.7831, 0.6587], ["La", 0.0106, 0.68, 0.4869], ["O", 0.2877, 0.2677, 0.0918], ["O", 0.4639, 0.8658, 0.1149], ["O", 0.8487, 0.7764, 0.405], ["La", 0.4416, 0.321, 0.6357], ["La", 0.7473, 0.1453, 0.388], ["Al", 0.1334, 0.2813, 0.0735], ["O", 0.5606, 0.2212, 0.476], ["La", 0.9253, 0.3303, 0.8678], ["O", 0.8465, 0.547, 0.5377], ["O", 0.7712, 0.3802, 0.4057], ["La", 0.4061, 0.0921, 0.4443]]}, "run_times": ["r²SCAN and HSE06 on the channel's crystal in our DFT code (8 atoms): 8 s on 16 vCPUs (Intel Xeon).", "melt, quench and vibrations of the glass with PET-MAD, 6 runs (97 atoms): 1,445 to 1,793 s each on 4 vCPUs (AMD EPYC).", "r²SCAN relaxation of the glass in our DFT code, 6 runs (97 atoms): 278 to 640 s each on 16 vCPUs (AMD EPYC, Intel Xeon).", "levels of the glass in our DFT code, once with HSE06 and twice with dielectric-dependent PBE0, 6 runs (97 atoms): 256 to 972 s each on 16 vCPUs (AMD EPYC, Intel Xeon).", "melt and quench of the insulator on the channel with PET-MAD, 10 runs (267 atoms): 594 to 1,360 s each on 16 vCPUs (AMD EPYC, Intel Xeon).", "r²SCAN relaxation of the stack in our DFT code, 10 runs (363 atoms): 257 to 464 s each on 16 vCPUs (AMD EPYC, Intel Xeon)."]}